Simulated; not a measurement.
{"material": "amorphous Ta₀.₇Ga₀.₃O₂.₂ on 4H-SiC", "family": "amorphous insulators on GaN and silicon carbide", "design": {"channel": "4H-SiC", "host": "Ta", "guest": "Ga", "share": 0.3, "nitrogen": 0}, "what": "one cell of amorphous Ta₀.₇Ga₀.₃O₂.₂", "formula": "Ga9Ta21O66", "method": "Quenched from the melt with the learned potential PET-MAD, which also gave the vibrations, and relaxed with its cell in r²SCAN (our DFT code). The gap with vibrations is from one snapshot, so its difference from the gap at rest is noisy. A gap is at Γ. It passes over one filled level for every 20 anions, and up to as many empty ones that are spread over fewer than ten atoms. The optical permittivity is from r²SCAN in VASP.", "check_against_measurements": {"summary": "Barriers for holes were compared with 18 photoemission values from three groups, mostly of simple oxides on GaN. A change of insulator within one group's values was 0.63 eV off, against 1.03 eV for predicting no change, but among the metal oxides alone it was hardly better than predicting no change. Barriers for electrons failed the same check (1.6 eV off, no better than no change), and oxynitrides, the interface's own dipole and the other properties are unchecked.", "properties": {"barrier for holes": {"bar": "missed, with an error in a change of 0.63 eV, where 0.5 was allowed and predicting no change gives 1.03", "least_change_taken_as_resolved": "0.65 eV"}}, "failed": {"barrier for electrons": "an error in a change of 1.63 eV, against a bar of 0.50 and 1.60 for predicting no change"}}, "known_limit": "Against 12 measured cases on GaN and SiC, ten of this method's conduction edges were within about 0.8 eV, as often high as low. MgO's was about 3 eV too low, and that of an oxide of Al and Ti 1.5 eV too high. So a change in the barrier for electrons between insulators was no better than predicting none.", "caveats": ["By our own rule, a cell is partly crystallised if its cations' strongest Bragg peak is over half a perfect crystal's. Glassy ones have 0.15 to 0.4 of it, and some lie between.", "The hybrid's gaps of these glasses can miss those of real films by about 2 eV either way. Silica's is 9.9 eV against a measured 8.9 (Afanas'ev and Stesmans, 2000), and MgO's barriers on GaN are 2.3 eV for holes and 0.1 for electrons, against a measured 1.2 and 2.8 (Supardan and colleagues, 2019)."], "quench_ps": 14.1, "partly_crystallised": false, "density_g_cm3": 6.694, "optical_permittivity_zz": 3.835, "gap_ev": {"r2scan": 4.098, "hse06": 5.181, "dielectric_dependent_pbe0": 6.052, "dielectric_dependent_pbe0_with_vibrations": 5.896}, "cations": {"Ga": {"anions_around": 4.333, "median_bond_angstrom": 1.863}, "Ta": {"anions_around": 5.714, "median_bond_angstrom": 1.96}}, "largest_force_left_ev_angstrom": 0.046, "structure_from_learned_potential": {"lattice_angstrom": [[11.133, 0.0, 0.0], [0.0, 11.133, 0.0], [0.0, 0.0, 11.133]], "sites_fractional": [["O", 0.4185, 0.3112, 0.5039], ["Ga", 0.2288, 0.463, 0.1125], ["O", 0.0365, 0.9626, 0.4563], ["O", 0.7023, 0.8432, 0.1337], ["Ta", 0.7368, 0.8649, 0.5527], ["O", 0.2236, 0.7266, 0.2968], ["O", 0.0766, 0.4771, 0.0387], ["Ta", 0.0273, 0.3371, 0.4632], ["O", 0.8817, 0.0051, 0.0214], ["O", 0.5194, 0.7029, 0.2629], ["O", 0.4787, 0.432, 0.2688], ["O", 0.4359, 0.0856, 0.1784], ["O", 0.7746, 0.4137, 0.1485], ["O", 0.4417, 0.0936, 0.4547], ["Ga", 0.4811, 0.5641, 0.6072], ["Ta", 0.7777, 0.4192, 0.5975], ["O", 0.351, 0.5555, 0.0562], ["O", 0.6052, 0.5532, 0.0978], ["Ta", 0.539, 0.8253, 0.8064], ["O", 0.601, 0.9645, 0.3116], ["O", 0.05, 0.8991, 0.2159], ["O", 0.5506, 0.2887, 0.0442], ["Ta", 0.0092, 0.6728, 0.6369], ["Ta", 0.3489, 0.3915, 0.3763], ["Ta", 0.0957, 0.9867, 0.6095], ["O", 0.6409, 0.2465, 0.2867], ["O", 0.0122, 0.4548, 0.3411], ["O", 0.0138, 0.1974, 0.9233], ["O", 0.3874, 0.0823, 0.7594], ["O", 0.2576, 0.0004, 0.2747], ["O", 0.6268, 0.7622, 0.4755], ["O", 0.9677, 0.8809, 0.8598], ["Ta", 0.6123, 0.3693, 0.1754], ["Ga", 0.024, 0.6289, 0.9992], ["O", 0.8578, 0.6524, 0.9985], ["Ta", 0.3829, 0.162, 0.6062], ["O", 0.365, 0.4855, 0.6904], ["O", 0.7671, 0.6487, 0.2671], ["Ta", 0.2966, 0.0069, 0.8775], ["O", 0.8735, 0.5499, 0.629], ["O", 0.2485, 0.0455, 0.5734], ["O", 0.9896, 0.65, 0.8147], ["O", 0.145, 0.7398, 0.0259], ["O", 0.844, 0.785, 0.6535], ["Ta", 0.0838, 0.6082, 0.3226], ["O", 0.2618, 0.2575, 0.6682], ["O", 0.5228, 0.7019, 0.6978], ["O", 0.9631, 0.0687, 0.685], ["Ta", 0.0157, 0.0437, 0.3016], ["Ta", 0.4239, 0.9887, 0.3335], ["Ta", 0.4699, 0.6639, 0.0896], ["O", 0.0962, 0.1378, 0.1816], ["O", 0.2228, 0.3034, 0.0677], ["O", 0.3955, 0.5682, 0.459], ["O", 0.6244, 0.4802, 0.584], ["Ga", 0.5161, 0.125, 0.0326], ["Ta", 0.2643, 0.1459, 0.1493], ["O", 0.5563, 0.1754, 0.6575], ["Ga", 0.8631, 0.7538, 0.852], ["O", 0.3697, 0.8057, 0.1291], ["Ta", 0.2108, 0.4216, 0.6761], ["Ga", 0.7753, 0.575, 0.1186], ["O", 0.3514, 0.1407, 0.9802], ["O", 0.2216, 0.9809, 0.0447], ["Ta", 0.7079, 0.1188, 0.6842], ["Ga", 0.6968, 0.0962, 0.2646], ["O", 0.0327, 0.3571, 0.6275], ["Ga", 0.0976, 0.3297, 0.9545], ["Ta", 0.9586, 0.0478, 0.8622], ["Ta", 0.7247, 0.9527, 0.0063], ["O", 0.7592, 0.0434, 0.5441], ["O", 0.3017, 0.2555, 0.2824], ["O", 0.8568, 0.0767, 0.2842], ["O", 0.007, 0.6493, 0.1893], ["Ta", 0.6822, 0.7833, 0.303], ["O", 0.3987, 0.8506, 0.4213], ["O", 0.7726, 0.2782, 0.6951], ["Ta", 0.1974, 0.8388, 0.1472], ["O", 0.6704, 0.0879, 0.0993], ["O", 0.5589, 0.9877, 0.9317], ["O", 0.1468, 0.0222, 0.8063], ["O", 0.7149, 0.8247, 0.8763], ["Ga", 0.3799, 0.7006, 0.3639], ["O", 0.7776, 0.0665, 0.8347], ["O", 0.5236, 0.723, 0.9451], ["O", 0.2309, 0.5006, 0.2727], ["O", 0.0546, 0.1832, 0.4128], ["O", 0.1663, 0.4104, 0.833], ["O", 0.1433, 0.5805, 0.6357], ["O", 0.6237, 0.9297, 0.6826], ["O", 0.8442, 0.3501, 0.4634], ["O", 0.0115, 0.6782, 0.46], ["O", 0.1979, 0.3972, 0.4798], ["O", 0.0957, 0.8244, 0.6487], ["O", 0.807, 0.8617, 0.3953], ["O", 0.3706, 0.8613, 0.8321]]}, "structure_after_r2scan": {"lattice_angstrom": [[10.575, -0.171, -0.129], [-0.171, 11.298, 0.051], [-0.129, 0.051, 11.39]], "sites_fractional": [["O", 0.4188, 0.3104, 0.5018], ["Ga", 0.2265, 0.47, 0.1126], ["O", 0.0477, 0.9823, 0.4727], ["O", 0.6661, 0.8336, 0.1292], ["Ta", 0.7358, 0.8613, 0.5559], ["O", 0.2231, 0.7198, 0.2896], ["O", 0.0799, 0.4834, 0.0175], ["Ta", 0.0176, 0.337, 0.4437], ["O", 0.8721, 0.9762, 0.0211], ["O", 0.5182, 0.6986, 0.2727], ["O", 0.4938, 0.4356, 0.2788], ["O", 0.4399, 0.0958, 0.1892], ["O", 0.7961, 0.4345, 0.1511], ["O", 0.4411, 0.0952, 0.4573], ["Ga", 0.483, 0.5418, 0.6077], ["Ta", 0.7941, 0.4058, 0.5996], ["O", 0.3561, 0.5688, 0.0729], ["O", 0.6183, 0.5722, 0.1008], ["Ta", 0.5259, 0.8091, 0.7907], ["O", 0.6064, 0.9668, 0.3125], ["O", 0.052, 0.8891, 0.2232], ["O", 0.5626, 0.3036, 0.0524], ["Ta", 0.0151, 0.667, 0.6312], ["Ta", 0.3525, 0.3957, 0.3752], ["Ta", 0.1018, 0.9855, 0.6293], ["O", 0.6618, 0.2521, 0.277], ["O", 0.9984, 0.4503, 0.3251], ["O", 0.0038, 0.19, 0.9359], ["O", 0.3801, 0.1358, 0.7753], ["O", 0.2485, 0.013, 0.2795], ["O", 0.6174, 0.763, 0.4735], ["O", 0.9799, 0.8769, 0.8615], ["Ta", 0.6301, 0.3827, 0.1808], ["Ga", 0.0319, 0.6307, 0.9666], ["O", 0.8615, 0.6623, 0.9868], ["Ta", 0.3823, 0.1654, 0.6043], ["O", 0.3655, 0.4539, 0.6871], ["O", 0.7732, 0.6642, 0.271], ["Ta", 0.3188, 0.0261, 0.8812], ["O", 0.8732, 0.5542, 0.6204], ["O", 0.2716, 0.0232, 0.5974], ["O", 0.9917, 0.6524, 0.8057], ["O", 0.151, 0.7376, 0.0265], ["O", 0.8415, 0.78, 0.6624], ["Ta", 0.0793, 0.604, 0.3156], ["O", 0.2272, 0.2403, 0.6289], ["O", 0.5121, 0.681, 0.6947], ["O", 0.9488, 0.0592, 0.6982], ["Ta", 0.0306, 0.0336, 0.3064], ["Ta", 0.4225, 0.9926, 0.3376], ["Ta", 0.4831, 0.6792, 0.0948], ["O", 0.0873, 0.131, 0.174], ["O", 0.2159, 0.3121, 0.0752], ["O", 0.3971, 0.5648, 0.4616], ["O", 0.6312, 0.4619, 0.5953], ["Ga", 0.5217, 0.1428, 0.0466], ["Ta", 0.2618, 0.1554, 0.1523], ["O", 0.5653, 0.1601, 0.6546], ["Ga", 0.8591, 0.7591, 0.8422], ["O", 0.3807, 0.8227, 0.1432], ["Ta", 0.1972, 0.404, 0.6674], ["Ga", 0.8079, 0.596, 0.1277], ["O", 0.3495, 0.1585, 0.9944], ["O", 0.2244, 0.982, 0.0413], ["Ta", 0.7257, 0.1103, 0.685], ["Ga", 0.7029, 0.1, 0.2607], ["O", 0.005, 0.3631, 0.6093], ["Ga", 0.0918, 0.3263, 0.9562], ["Ta", 0.9572, 0.0394, 0.8736], ["Ta", 0.7006, 0.945, 0.0067], ["O", 0.7589, 0.0343, 0.5431], ["O", 0.3008, 0.2627, 0.2821], ["O", 0.8635, 0.0592, 0.2872], ["O", 0.9909, 0.6381, 0.1845], ["Ta", 0.6813, 0.7893, 0.3085], ["O", 0.3906, 0.8533, 0.4179], ["O", 0.7886, 0.268, 0.6994], ["Ta", 0.2014, 0.843, 0.1398], ["O", 0.6797, 0.0883, 0.0993], ["O", 0.5267, 0.0018, 0.9466], ["O", 0.152, 0.0306, 0.8128], ["O", 0.7012, 0.8242, 0.8753], ["Ga", 0.3803, 0.7003, 0.3714], ["O", 0.7673, 0.0578, 0.8431], ["O", 0.4954, 0.7345, 0.9399], ["O", 0.2287, 0.4976, 0.2709], ["O", 0.058, 0.1915, 0.3934], ["O", 0.154, 0.3769, 0.8193], ["O", 0.1497, 0.5722, 0.647], ["O", 0.619, 0.9163, 0.6806], ["O", 0.8267, 0.3441, 0.4551], ["O", 0.022, 0.6678, 0.4581], ["O", 0.1901, 0.4064, 0.4744], ["O", 0.0989, 0.8238, 0.6467], ["O", 0.8163, 0.8562, 0.407], ["O", 0.3702, 0.886, 0.7994]]}, "run_times": ["r²SCAN and HSE06 on the channel's crystal in our DFT code (8 atoms): 8 s on 16 vCPUs (Intel Xeon).", "melt, quench and vibrations of the glass with PET-MAD, 6 runs (96 atoms): 1,334 to 1,470 s each on 4 vCPUs (AMD EPYC).", "r²SCAN relaxation of the glass in our DFT code, 6 runs (96 atoms): 262 to 1,346 s each on 16 vCPUs (Intel Xeon).", "levels of the glass in our DFT code, once with HSE06 and twice with dielectric-dependent PBE0, 6 runs (96 atoms): 199 to 404 s each on 16 vCPUs (AMD EPYC).", "melt and quench of the insulator on the channel with PET-MAD, 10 runs (276 atoms): 1,074 to 2,753 s each on 16 vCPUs (AMD EPYC).", "r²SCAN relaxation of the stack in our DFT code, 10 runs (372 atoms): 170 to 690 s each on 16 vCPUs (AMD EPYC, Intel Xeon)."]}